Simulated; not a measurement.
{"step": "a step that breaks Zn49–O100, Zn49–O178, O107–H247 and Si147–H246 and forms Ga9–O231, Zn49–O61, Zn49–O202, O107–H246 and Si147–H247, which the search gave in place of H in the O vacancy + H on a nearby anion → the vacancy + H₂, in a cell of charge +2", "site": "a vacancy of O", "place": "0.8 Å into the amorphous InGaZnO₄ from interface 1, amorphous InGaZnO₄ under amorphous SiO₂", "stack": "amorphous SiO₂ on amorphous InGaZnO₄", "model": "The clean cell has 245 atoms and is 11.0 × 11.0 Å in the plane. It repeats 14 Å of amorphous InGaZnO₄ and 12 Å of amorphous SiO₂, with no vacuum. The periodic stack has 14 Å of amorphous InGaZnO₄ and 12 Å of amorphous SiO₂, with two abrupt interfaces and no hydrogen. Both glasses were melted and quenched together, with walls to keep their cations from mixing, on the learned potential NEP89, and then annealed on the learned potential PET-MAD, while a restraint kept the layers from polarising along the normal. This one was chosen from 8 that r²SCAN relaxed, by their energies, gaps, built-in fields and odd coordinations. r²SCAN aged it by keeping whichever of 644 local disturbances lowered it, and relaxed its atoms and its period at a fixed area. The disorder of so small a cell leaves a built-in field of about 0.6 V/nm in the amorphous SiO₂, in r²SCAN. It is one model of many possible local structures.", "method": "Plane-wave PAW DFT in our DFT code, with waves that fade out about a cutoff of 510 eV and end at 561, the one k-point (¼, ¼, ¼) and 0.01 eV of Gaussian smearing. A model of springs sketched routes for this step, with its possible partners and the sides from which they meet. PET-MAD and another learned potential followed those, and proposed 8 routes. The meta-GGA r²SCAN took a single point at each one's top, and relaxed the ends of each, with all atoms free in a fixed lattice. It ran a climbing-image nudged elastic band of five inner images on 1 of them. That path's top came before one of its bonds broke, so it was run again for the part in which that breaks, which is the part given. The screened hybrid HSE06 then relaxed that route's ends and band again. The values in the double range-separated hybrid HISS are single points on HSE06's structures. A charge's periodic images are removed by this study's own solution of Komsa and Pasquarello's model for layered dielectrics. A band edge is the bulk's in the same functional, lined up by the potential in its layer. Every functional's start, top and end were solved with a search for lower electronic states. This is one step at one site of one model, and another mechanism can be lower. The energies have no vibrations, tunnelling or temperature.", "known_errors": "Against 10 measured activation energies of H₂'s reaction with dangling bonds and of the H's loss, with zero-point terms, HSE06 was 0.35 eV off on average (16% of their size). That missed our marks, but beat predicting no change between like cases. The others' mean misses were: HISS 0.36 eV (17%), r²SCAN 0.39 eV (18%). At the Si and Ge of a channel, its barriers counted from H₂ in the gas were on average 0.33 eV too low (21%), and its energies to free an H atom 0.48 eV too high (18%). Some of the measured barriers count from H₂ dissolved in the oxide, which could move that first error by 0.1 eV (6%) either way. Those are all in Si, SiGe, SiC or SiO₂, and no other material's, passivant's or step's energy was checked. In 162 cases drawn at random, a wider search from another seed found a top over 0.1 eV lower in r²SCAN for 11, by up to 1.05 eV (65% of its barrier). In 124 cases, VASP's r²SCAN barrier on the same structures differed by 0.01 eV on average (0.9%).", "notes": ["The path was begun for the named step, so a more direct one between these ends can be much lower.", "In HSE06 and r²SCAN the step between the relaxed ends differs from its name, as O107–H246 also forms and H246–H247 is parted at both ends.", "In HSE06 an atom over 5 Å away moves by over 0.4 Å between the ends, so the energies may include a change in the stack itself.", "In r²SCAN the program warned that an end may lie above its minimum, which would make the barrier from it too low.", "This is only the part of a route in which Si147–H246 breaks, and its start is a well on that route. ", "In r²SCAN another route's start, with the reactants placed otherwise, lies 0.14 eV under this one's, so the barrier from there is that much higher.", "The two paths differ in whether Zn49–O178, Ga9–O231 and Zn49–O61 change, so some of the functionals' spread may come from that."], "conventions": "The reaction energy is the end's less the start's. Each is this route's own local minimum, with the reactants or the products side by side, and their lowest form can lie well under it. Atoms keep their numbers in the clean stack, but for added ones and the site's own H, which follow those, and z runs across the layers. Each near atom is given in one periodic image, so a bond may cross the cell's edge. An IAO charge is an atom's charge in our DFT code's intrinsic atomic orbitals. This thin cell's gap is wider than the bulk's, so it can hold a carrier on atoms that it would leave in a thick layer.", "bonds_in_HSE06": {"broken": ["Zn49–O100", "Zn49–O178", "O107–H247", "Si147–H246"], "formed": ["Ga9–O231", "Zn49–O61", "Zn49–O202", "O107–H246", "Si147–H247"]}, "reverse_barrier_eV": {"HSE06": 0.95, "HISS": 1.04, "r²SCAN": 0.87}, "agreement_of_the_functionals": {"spread_of_the_barrier": "0.26 eV, or 25% of HSE06's barrier", "all_give_the_reaction_energy_one_sign": true}, "paths": {"HSE06": {"distance_along_it_angstrom": [0.0, 1.3, 2.42, 3.52, 4.66, 6.13, 7.7], "uncorrected_energy_eV": [0.0, 0.05, 0.12, 0.84, 1.03, 0.33, 0.01], "lengths_angstrom": {"Ga9–O231": [2.89, 2.18, 2.14, 2.16, 2.17, 2.16, 2.15], "Ga11–H246": [2.64, 2.61, 2.72, 2.72, 2.71, 3.51, 4.54], "In30–H246": [3.48, 3.47, 3.5, 3.56, 3.65, 2.68, 2.65], "Zn49–O61": [2.41, 2.1, 2.08, 2.08, 2.08, 2.08, 2.08], "Zn49–O100": [2.19, 2.79, 3.23, 3.25, 3.24, 3.24, 3.22], "Zn49–O178": [2.16, 2.42, 2.77, 2.8, 2.82, 2.79, 2.77], "Zn49–O202": [3.4, 2.76, 2.18, 2.15, 2.14, 2.16, 2.19], "O107–H246": [2.67, 2.66, 2.48, 2.28, 2.53, 1.02, 0.98], "O107–H247": [0.98, 0.98, 0.98, 1.39, 2.49, 2.28, 2.66], "O135–H247": [1.78, 1.79, 2.26, 2.38, 2.63, 2.45, 2.41], "Si147–H246": [1.49, 1.49, 1.51, 1.68, 2.12, 2.36, 2.58], "Si147–H247": [2.58, 2.59, 2.46, 2.14, 2.07, 1.53, 1.49], "H246–H247": [2.23, 2.22, 1.6, 0.9, 0.75, 1.27, 2.21]}}, "r²SCAN": {"distance_along_it_angstrom": [0.0, 1.16, 1.93, 2.95, 4.04, 5.48, 7.04], "uncorrected_energy_eV": [0.0, -0.02, 0.1, 0.72, 0.89, 0.36, -0.03], "lengths_angstrom": {"Ga11–H246": [2.63, 2.6, 2.72, 2.7, 2.65, 3.43, 4.55], "In30–H246": [3.44, 3.47, 3.49, 3.54, 3.66, 2.7, 2.65], "Zn49–O100": [2.26, 3.19, 3.19, 3.21, 3.18], "Zn49–O202": [3.17, 2.19, 2.18, 2.15, 2.15, 2.17, 2.2], "O107–H246": [2.69, 2.63, 2.47, 2.31, 2.6, 1.09, 0.99], "O107–H247": [0.99, 0.99, 0.98, 1.45, 2.47, 2.25, 2.66], "O135–H247": [1.79, 1.81, 2.26, 2.38, 2.65, 2.47, 2.41], "Si147–H246": [1.49, 1.51, 1.71, 2.19, 2.29, 2.58], "Si147–H247": [2.6, 2.56, 2.46, 2.15, 2.16, 1.57, 1.49], "H246–H247": [2.25, 2.14, 1.58, 0.87, 0.75, 1.17, 2.21]}}}, "hydrogen's_vibrations_in_r²SCAN": {"moving_atoms_with_all_others_held": ["H246", "H247"], "harmonic_modes_per_cm": {"start": [674, 838, 964, 1153, 2087, 3194], "top": ["325i", 351, 457, 532, 727, 4255], "end": [691, 835, 983, 1154, 2104, 3161]}, "zero_point_energy_to_add_eV": {"barrier": {"H": -0.16, "D": -0.113}, "reverse_barrier": {"H": -0.162, "D": -0.114}, "reaction_energy": {"H": 0.001, "D": 0.001}}}, "rates": {"about": "Estimates as (kT/h) exp(−barrier/kT), with any zero-point term above, and with no entropy or tunnelling. They are for atoms that already lie as at that end, so the supply of a reactant isn't in them. A barrier under 0.15 eV has none, nor has a path with no top between its ends, or an end that is held or that lies over a dip. The isotope ratio is from the harmonic partition functions of the modes above. An error of 0.1 eV is a factor of 18 at 125 °C, and of 6 at 400 °C.", "forward at 125 °C": {"spread_in_decades": 3.3, "rate_over_that_with_D_for_every_moving_H": 2.9}, "forward at 400 °C": {"spread_in_decades": 2.0, "rate_over_that_with_D_for_every_moving_H": 1.8}, "reverse at 125 °C": {"log10_per_second": {"HSE06": 2.9, "HISS": 1.8, "r²SCAN": 4.0}, "spread_in_decades": 2.2, "rate_over_that_with_D_for_every_moving_H": 2.9}, "reverse at 400 °C": {"log10_per_second": {"HSE06": 7.2, "HISS": 6.6, "r²SCAN": 7.8}, "spread_in_decades": 1.2, "rate_over_that_with_D_for_every_moving_H": 1.7}}, "electrons_in_HSE06": {"gap of amorphous InGaZnO₄, eV": 2.62, "start": {"iao_charges": {"H246": -0.23, "H247": 0.4, "Si147": 1.53, "In30": 1.33, "O135": -0.9}}, "top": {"iao_charges": {"H246": 0.06, "H247": 0.04, "Si147": 1.76, "In30": 1.32, "O135": -0.89}}, "end": {"iao_charges": {"H246": 0.41, "H247": -0.23, "Si147": 1.53, "Ga11": 1.07, "In30": 1.33, "O135": -0.91}}}, "ends_in_HSE06": {"start": [{"atom": "H246", "bonds_angstrom": {"Si147": 1.492}}, {"atom": "H247", "bonds_angstrom": {"O107": 0.983}}, {"atom": "Si147", "bonds_angstrom": {"H246": 1.492, "O66": 1.621, "O223": 1.634, "O135": 1.641}, "bond_angles_degrees": [101.1, 106.0, 106.3, 111.6, 113.4, 117.0]}, {"atom": "Ga11", "bonds_angstrom": {"O61": 1.774, "O65": 1.842, "O205": 1.88, "O178": 1.898}, "bond_angles_degrees": [84.6, 98.8, 101.2, 110.3, 125.4, 127.7]}, {"atom": "In30", "bonds_angstrom": {"O127": 2.052, "O107": 2.128, "O123": 2.135, "O184": 2.143, "O202": 2.275, "O244": 2.471}}, {"atom": "O135", "bonds_angstrom": {"Si147": 1.641, "Si162": 1.649}, "bond_angles_degrees": [156.5]}], "end": [{"atom": "H246", "bonds_angstrom": {"O107": 0.985}}, {"atom": "H247", "bonds_angstrom": {"Si147": 1.491}}, {"atom": "Si147", "bonds_angstrom": {"H247": 1.491, "O66": 1.62, "O223": 1.635, "O135": 1.642}, "bond_angles_degrees": [100.3, 106.0, 107.3, 112.5, 113.3, 116.0]}, {"atom": "Ga11", "bonds_angstrom": {"O61": 1.809, "O178": 1.847, "O65": 1.854, "O205": 1.873}, "bond_angles_degrees": [87.3, 100.4, 103.3, 115.1, 119.5, 125.1]}, {"atom": "In30", "bonds_angstrom": {"O127": 2.027, "O123": 2.11, "O107": 2.117, "O184": 2.151, "O244": 2.392, "O202": 2.431}}, {"atom": "O135", "bonds_angstrom": {"Si147": 1.642, "Si162": 1.645}, "bond_angles_degrees": [155.8]}]}, "near_atoms_in_HSE06_angstrom": {"start": {"H247": [0.78, -0.21, 1.87], "H246": [-0.13, 0.18, -0.12], "Si147": [-1.44, 0.01, 0.57], "O223": [-2.03, -1.43, 0.05], "O107": [1.75, -0.19, 1.74], "O135": [-0.97, -0.01, 2.14], "Ga11": [0.36, 1.34, -2.44], "O66": [-2.38, 1.24, 0.09], "O178": [-1.02, 0.09, -2.8], "O61": [1.76, 0.27, -2.63], "O65": [0.21, 2.81, -1.34], "Zn41": [-2.16, -1.24, -1.88], "In30": [2.42, -1.99, 0.81], "Zn49": [0.32, -1.4, -3.62], "O194": [2.28, 2.31, 1.0], "Si149": [2.53, 1.22, 2.16], "O202": [1.52, -3.12, -0.95], "O127": [0.84, -3.15, 1.45], "Si162": [-0.95, -0.53, 3.71], "O123": [3.55, -1.22, -0.82], "O190": [-0.02, -1.83, 3.7], "Si157": [0.73, -4.06, 0.13], "O200": [2.04, 1.62, 3.61], "O205": [-0.13, 2.08, -4.1], "O101": [-0.16, 0.53, 4.63], "In24": [-2.27, 1.39, -4.05], "O112": [-2.46, -0.74, 4.23], "O184": [3.8, -3.63, 0.79], "O244": [4.52, -1.65, 2.07], "O100": [-0.64, -1.65, -5.57], "Si151": [5.11, -3.15, 1.64], "Ga9": [2.21, -4.13, -4.25], "O231": [3.5, 4.96, -6.0]}, "top, those over 0.1 Å from the start": {"H247": [0.0, 0.0, 0.0], "H246": [0.02, 0.73, 0.2], "Si147": [-1.89, 0.06, 0.84], "O223": [-2.04, -1.32, 0.12], "O135": [-1.28, 0.15, 2.29], "O66": [-2.44, 1.37, 0.16], "O178": [-1.2, 0.28, -2.58], "O61": [1.64, 0.01, -2.35], "In30": [2.39, -1.96, 0.91], "Zn49": [0.7, -1.8, -2.75], "O194": [2.2, 2.29, 1.12], "Si149": [2.51, 1.08, 2.16], "O202": [1.34, -3.03, -1.13], "O127": [0.85, -3.22, 1.34], "O123": [3.62, -1.33, -0.81], "O190": [-0.13, -1.84, 3.63], "Si157": [0.66, -4.05, 0.0], "O200": [2.19, 1.45, 3.68], "O205": [-0.05, 2.0, -4.11], "O112": [-2.48, -0.74, 4.37], "O100": [-0.65, -1.65, -5.7], "Ga9": [2.53, -4.36, -4.35], "O231": [3.33, 5.14, -5.69]}, "end, those over 0.1 Å from the start": {"H247": [-0.16, 0.16, -0.11], "H246": [0.75, -0.24, 1.85], "Ga11": [0.3, 1.26, -2.41], "O178": [-1.22, 0.24, -2.63], "O61": [1.63, 0.03, -2.38], "Zn49": [0.68, -1.77, -2.79], "O194": [2.21, 2.32, 1.07], "O202": [1.4, -3.02, -1.14], "O127": [0.87, -3.11, 1.32], "O123": [3.6, -1.3, -0.86], "Si157": [0.7, -4.01, 0.0], "O200": [2.06, 1.52, 3.67], "O205": [-0.06, 2.0, -4.1], "O100": [-0.66, -1.65, -5.71], "Ga9": [2.51, -4.39, -4.39], "O231": [3.32, 5.13, -5.72]}}, "run_times": ["r²SCAN relaxation in our DFT code (245 atoms): 102 s on 16 vCPUs (AMD EPYC).", "r²SCAN single point with a search for lower states in our DFT code (245 atoms): 126 s on 16 vCPUs (AMD EPYC).", "sketches of the reaction's routes from a model of springs: 4 s on 2 vCPUs (AMD EPYC).", "searches for saddles and their ends with a learned potential, and not DFT (246 atoms): 53 s on one shared H100.", "r²SCAN single point in our DFT code, 8 runs (246 atoms): 35 to 47 s each on 16 vCPUs (AMD EPYC).", "r²SCAN relaxation of a reaction's end in our DFT code, 18 runs (246 atoms): 100 to 460 s each on 16 vCPUs (AMD EPYC, Intel Xeon).", "search of the reaction's routes with the learned potential PET-MAD (246 atoms): 1,113 s on 16 vCPUs (AMD EPYC).", "r²SCAN elastic band in our DFT code, 2 runs (246 atoms): 1,495 to 1,831 s each on 16 vCPUs (AMD EPYC).", "r²SCAN single point with a search for lower states in our DFT code, 3 runs (246 atoms): 12 to 13 s each on one H100.", "HSE06 relaxation in our DFT code (245 atoms): 22 s on one H200.", "HSE06 single point with a search for lower states in our DFT code (245 atoms): 39 s on one H200.", "HSE06 relaxation of a reaction's end in our DFT code, 2 runs (246 atoms): 21 s each on one H100.", "HSE06 elastic band in our DFT code (246 atoms): 146 s on one H100.", "HSE06 single point with a search for lower states in our DFT code, 3 runs (246 atoms): 36 to 38 s each on one H100.", "HISS single point with a search for lower states in our DFT code, 3 runs (246 atoms): 51 to 53 s each on one H100.", "HISS single point with a search for lower states in our DFT code (245 atoms): 61 s on one H200.", "r²SCAN displacements of hydrogen in our DFT code, 3 runs (246 atoms): 328 to 884 s each on 16 vCPUs (AMD EPYC, Intel Xeon)."]}